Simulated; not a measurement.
{"formula": "Co21Ga2B6", "space_group": "Fm-3m", "property": "orbital make-up of the electronic states", "method": {"name": "r²SCAN, with Löwdin's projections of the states", "program": "our DFT code", "known_error": "In our tests on 61 crystals, our DFT code and VASP agreed within 0.05 eV on a centre and 1 point on a share nine times in ten, but another choice of orbitals often changes a share by 10 to 60% of itself, and typically moves a centre by 0.1 eV, or by 0.3 for an early metal's d and 0.7 for a metal's p."}, "notes": ["Our DFT code projects the states on free atoms' orbitals, made orthogonal by Löwdin's method, and our own script averages over energy, so counts and shares are approximate.", "A shell's centre is the mean energy of the middle 80% of its filled states, over all its element's atoms, and its marks are the means around their 10% and 90% points. Its count includes its share of the bonds, so a formally empty shell has one too.", "Energies are from the Fermi level, and states are counted down to −12 eV, or −17 for Ga 4s, Ga 4p and B 2p. A shell may have gaps between its marks, so its centre is a mean and needn't be a level. Weight in a distant band can pull a mark far out, and the centre too.", "Densities of states are of both spins, and are converged to about 5%, except beside narrow peaks and in dips. Those at the Fermi level are averaged over about 0.1 eV, so beside a steep edge they take in its tail.", "The rest of the states lies in shells that aren't named, such as most elements' outer s, or in no orbital, as between the atoms. Most metals' empty p shells aren't projected on, so their neighbours' counts and shares take in part of that weight.", "The remaining notes are on the crystal's structure and ground state.", "r²SCAN puts the magnetic metals Cr, Fe and Co too low in energy beside many of their compounds, so one that has been made can seem unstable, most of all where that element is among its competing phases.", "r²SCAN can give a metal moments that are too large, or that the real one lacks, and can choose the wrong order."], "structure": {"cell": {"a": 10.395}, "sites": [["Co", "4a", 0, 0, 0], ["Co", "32f", 0.3818, 0.3818, 0.3818], ["Co", "48h", 0, 0.1703, 0.1703], ["Ga", "8c", 0.25, 0.25, 0.25], ["B", "24e", 0.2779, 0, 0]], "relaxed_in": "r²SCAN", "starting_structure": "a calculated one from the Materials Project"}, "values": {"filled_shells": {"Co 3d": {"electrons_per_atom": 7.8, "centre_eV": -2.48, "lower_mark_eV": -4.9, "upper_mark_eV": -0.6}, "Ga 4s": {"electrons_per_atom": 1.2, "centre_eV": -7.56, "lower_mark_eV": -9.0, "upper_mark_eV": -3.7}, "Ga 4p": {"electrons_per_atom": 2.6, "centre_eV": -4.01, "lower_mark_eV": -7.1, "upper_mark_eV": -1.3}, "B 2p": {"electrons_per_atom": 2.8, "centre_eV": -4.66, "lower_mark_eV": -6.8, "upper_mark_eV": -1.9}}, "states_at_the_fermi_level_per_eV_per_atom": 0.89, "mean_states_per_eV_per_atom_in_ranges_from_the_fermi_level": {"−1.5 to 0 eV": 1.14, "−0.3 to 0 eV": 1.07, "0 to 0.3 eV": 0.88, "0 to 1.5 eV": 0.71}, "shares_at_the_fermi_level_percent": {"Co 3d": 88, "B 2p": 5, "Ga 4p": 2, "the rest": 5}, "states_at_the_fermi_level_per_eV_per_atom_of_its_element": {"Co 3d": 1.08, "Ga 4s": 0.054, "Ga 4p": 0.21, "B 2p": 0.2}}, "ground_state": {"method": "r²SCAN", "program": "our DFT code", "energy_above_hull_meV_per_atom": 33, "magnetic_order": "ferromagnetic"}, "notes_on_the_results": {"notes": ["Within 1.5 eV of the Fermi level the density of states, per eV and atom and averaged over about 0.1 eV, is highest (1.72) at the lower end of that range. Within 1.5 eV of the Fermi level it is lowest (0.39) at the upper end of that range."]}, "run_times": {"this_property": ["Our DFT code, r²SCAN single point with density of states (29 atoms, 6×6×6 k-mesh, 11×11×11 k-mesh for the density of states, spin-polarised): 59 s on 16 vCPUs (AMD EPYC)."]}}